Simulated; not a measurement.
{"formula": "KO4H4F", "space_group": "Pbca", "property": "electric field gradients and quadrupole couplings", "method": {"name": "r²SCAN", "program": "dft", "known_error": "In our tests on 74 crystals, 83 quadrupole couplings of various elements lay typically 10% from the measured ones, and within 25% four times in five, though small ones can be far off."}, "notes": ["The gradients are for atoms at rest. Vzz is the tensor's principal value of largest size. A coupling is the size of eQVzz/h, for the isotope's tabulated quadrupole moment Q (Stone, IAEA, INDC(NDS)-0833, 2021). A site's number counts its element's sites in the structure's order.", "Our tests had no ²H. Where water or a CH₃, NH₃ or NH₄ group turns, a measured coupling is an average, and can be far smaller.", "The remaining notes are on the crystal's structure and ground state.", "The gap in r²SCAN is typically 20 to 30% too narrow, by our tests."], "caution": "Some of these results are doubtful; see the notes after them.", "structure": {"cell": {"a": 5.972, "b": 12.101, "c": 11.103}, "sites": [["K", "8c", 0.1924, 0.13, 0.0545], ["O", "8c", 0.114, 0.66, 0.6386], ["O", "8c", 0.1267, 0.1163, 0.3297], ["O", "8c", 0.2097, 0.0779, 0.6451], ["O", "8c", 0.2316, 0.5249, 0.367], ["H", "8c", 0.0749, 0.1257, 0.6352], ["H", "8c", 0.1058, 0.685, 0.7242], ["H", "8c", 0.2087, 0.0133, 0.7897], ["H", "8c", 0.2301, 0.1797, 0.3423], ["F", "8c", 0.1031, 0.7199, 0.8605]], "relaxed_in": "r²SCAN", "starting_structure": "a calculated one from the Materials Project"}, "values": {"sites": {"K": {"Vzz_1e21_V_per_m2": 0.75, "asymmetry": 0.4, "Vzz_axis": "at 76° to its shortest bond (to F)", "isotope": "39K", "quadrupole_coupling_size_MHz": 1.1, "highest_NQR_line_MHz": 0.564}, "O1": {"Vzz_1e21_V_per_m2": 28.9, "asymmetry": 0.69, "isotope": "17O", "quadrupole_coupling_size_MHz": 17.9, "highest_NQR_line_MHz": 4.98}, "O2": {"Vzz_1e21_V_per_m2": 28.7, "asymmetry": 0.7, "isotope": "17O", "quadrupole_coupling_size_MHz": 17.7, "highest_NQR_line_MHz": 4.93}, "O3": {"Vzz_1e21_V_per_m2": 27.8, "asymmetry": 0.69, "isotope": "17O", "quadrupole_coupling_size_MHz": 17.2, "highest_NQR_line_MHz": 4.8}, "O4": {"Vzz_1e21_V_per_m2": 28.0, "asymmetry": 0.78, "isotope": "17O", "quadrupole_coupling_size_MHz": 17.3, "highest_NQR_line_MHz": 4.76}, "H1": {"Vzz_1e21_V_per_m2": 2.68, "asymmetry": 0.24, "isotope": "2H", "quadrupole_coupling_size_MHz": 0.185, "highest_NQR_line_MHz": 0.15}, "H2": {"Vzz_1e21_V_per_m2": 2.61, "asymmetry": 0.26, "isotope": "2H", "quadrupole_coupling_size_MHz": 0.181, "highest_NQR_line_MHz": 0.147}, "H3": {"Vzz_1e21_V_per_m2": 3.19, "asymmetry": 0.24, "isotope": "2H", "quadrupole_coupling_size_MHz": 0.22, "highest_NQR_line_MHz": 0.179}, "H4": {"Vzz_1e21_V_per_m2": 2.78, "asymmetry": 0.28, "isotope": "2H", "quadrupole_coupling_size_MHz": 0.192, "highest_NQR_line_MHz": 0.157}, "F": {"Vzz_1e21_V_per_m2": -4.34, "asymmetry": 0.85}}}, "ground_state": {"method": "r²SCAN", "program": "dft", "energy_above_hull_meV_per_atom": 192, "magnetic_order": "none"}, "notes_on_the_results": {"notes": ["Where the asymmetry is near 1, Vzz's sign and axis say little.", "The remaining notes are on the crystal's structure and ground state.", "Another structure of this formula, one from the Materials Project in space group Pbca too but with its atoms arranged differently, lies 161 meV per atom below the crystal."]}, "run_times": {"this_property": ["r²SCAN single point with electric field gradients (80 atoms, 60 k-points): 24 s on 16 vCPUs (Intel Xeon)."]}}